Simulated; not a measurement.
{"formula": "Cd0.25Zn0.75SnAs2", "space_group": "I-42d", "property": "random alloy", "of": {"alloy": "Cd1-xZnxSnAs2", "x": 0.75}, "method": {"name": "r²SCAN+rVV10 on a special quasirandom cell of 80 atoms, at 0 K and without the entropy of mixing; the gap is HSE06's without spin–orbit coupling, self-consistent on one k-point, plus what a dense mesh adds in the end members, and with degenerate band edges averaged", "program": "The DFT code, and icet 4.0 for the arrangement", "known_error": "In our tests on 14 alloys of tetrahedral semiconductors, the gap (with spin–orbit coupling, where that was calculated) was on average 0.2 eV narrower than the measured one (mostly at low temperature); outside the nitrides the bowing was on average 0.1 eV off, and usually too small; and six alloys' interaction parameters lay on average 0.03 eV from those fitted to phase diagrams, usually above."}, "notes": ["The distances are means over each shared site's 4 nearest atoms."], "values": {"band_gap_eV": 0.62, "band_gap_with_spin_orbit_eV": 0.53, "gap_type": "direct", "valence_top_at": "Γ", "conduction_bottom_at": "Γ", "bowing_at_this_x_eV": 0.11, "end_members_gaps_in_this_structure_eV": {"CdSnAs2": 0.27, "ZnSnAs2": 0.76}, "mixing_energy_meV_per_atom": 4.7, "interaction_parameter_eV_per_shared_site": 0.101, "formation_energy_eV_per_atom": -0.227, "density_g_per_cm3": 5.59, "volume_Å3_per_atom": 25.69, "volume_above_vegards_law_percent": 0.0, "mean_nearest_neighbour_distances_Å": {"Cd–As": 2.61, "Zn–As": 2.46}}, "structure": {"cell": {"a": 5.903, "c": 11.796}, "sites": [[{"Cd": 0.25, "Zn": 0.75}, "4a", 0, 0, 0], ["Sn", "4b", 0, 0, 0.5], ["As", "8d", 0.2332, 0.25, 0.125]], "relaxed_in": "r²SCAN+rVV10", "starting_structure": "one between the relaxed CdSnAs2 and ZnSnAs2, both begun in the structure of CdSnAs2, which is a calculated one from the Materials Project"}, "ground_state": {"method": "r²SCAN+rVV10", "program": "dft", "energy_above_hull_meV_per_atom": 5}, "notes_on_the_results": {"notes": ["The gap with spin–orbit coupling is HSE06's, less the 0.09 eV that the coupling takes from r²SCAN+rVV10's gap in this cell.", "The structure is the supercell's average, in CdSnAs2's symmetry, and the atoms lie up to 0.17 Å from its sites. A learned potential took the relaxation's first steps, and DFT finished it.", "The formation energy is relative to hcp Zn, hcp Cd, grey Sn and grey As."]}, "run_times": {"this_property": ["r²SCAN+rVV10 single point, 4 runs (8 atoms): from 13 s (36 k-points, spin-polarised) to 29 s (432 k-points) on 4 vCPUs (Intel Xeon), summing to 80 s.", "r²SCAN+rVV10 relaxation (8 atoms, 75 k-points, 5 steps): 15 s on 4 vCPUs (Intel Xeon).", "r²SCAN+rVV10 relaxation (8 atoms, 200 k-points, 3 steps): 16 s on 16 vCPUs (Intel Xeon).", "r²SCAN+rVV10 single point with band energies, 2 runs (8 atoms, 200 k-points): 14 s (bands at 112 k-points) and 22 s (bands at 301 k-points) on 16 vCPUs (Intel Xeon).", "r²SCAN+rVV10 single point with band energies, 5 runs: from 5 s (8 atoms, 10 k-points, bands at 4 k-points) to 2.2 min (80 atoms, 1 k-point, bands at 5 k-points) on 4 vCPUs (Intel Xeon), summing to 2.8 min.", "r²SCAN+rVV10 single point with density of states (8 atoms, 75 k-points, 600-point k-mesh for the density of states): 29 s on 4 vCPUs (Intel Xeon).", "r²SCAN+rVV10+SOC single point with density of states (8 atoms, 75 k-points, 600-point k-mesh for the density of states): 40 s on 16 vCPUs (AMD EPYC).", "r²SCAN+rVV10+SOC single point with band energies, 2 runs: 23 s (8 atoms, 75 k-points, bands at 9 k-points) and 3.6 min (80 atoms, 1 k-point, bands at 1 k-point) on 16 vCPUs (Intel Xeon).", "r²SCAN+rVV10+SOC single point with band energies, 2 runs (8 atoms, 10 k-points, bands at 4 k-points): 12 to 22 s each on 4 vCPUs (Intel Xeon).", "The learned potential PET-MAD, first guess at the structure, which DFT may not use (8 atoms): 13 s on 4 vCPUs (AMD EPYC).", "r²SCAN+rVV10 single point, 9 runs (8 atoms): from 6 s (75 k-points, light settings) to 16 s (80 k-points) on 4 vCPUs (AMD EPYC), summing to 1.8 min.", "r²SCAN+rVV10 relaxation, 2 runs (8 atoms, 5 steps): 11 s (75 k-points) and 13 s (5×5×5 k-mesh) on 4 vCPUs (AMD EPYC).", "r²SCAN+rVV10 relaxation (80 atoms, 2×2×2 k-mesh, 4 steps): 2.1 min on 16 vCPUs (AMD EPYC).", "r²SCAN+rVV10 single point with band energies, 2 runs (8 atoms, 147 k-points): 8 s (bands at 3 k-points) and 20 s (bands at 70 k-points) on 4 vCPUs (AMD EPYC).", "The learned potential PET-MAD, relaxations of the shaken end members, with the choice of their supercell (80 atoms): 66 s on 4 vCPUs (AMD EPYC).", "HSE06 single point with band energies, 4 runs (8 atoms, bands at 4 k-points): from 79 s (75 k-points) to 2.1 min (10 k-points) on 4 vCPUs (Intel Xeon), summing to 7.3 min.", "icet and the learned potential PET-MAD, search for a special quasirandom structure, and its relaxation to start DFT from (80 atoms): 88 s on 4 vCPUs (AMD EPYC).", "HSE06 single point with unfolded bands (80 atoms, 1 k-point, bands at 1 k-point): 14 min on 32 vCPUs (AMD EPYC).", "HSE06 single point with unfolded bands (80 atoms, 1 k-point, bands at 1 k-point): 30 min on 60 vCPUs (Intel Xeon).", "Together these used 40 vCPU-hours.", "Of these, the runs added for a random alloy's supercell (methods run: r²SCAN+rVV10, a learned potential, HSE06, r²SCAN+rVV10+SOC) used 40 vCPU-hours.", "A calculation may also rest on runs that weren't added for it.", "Its runs, timed or not, include those on its pure end members."]}}